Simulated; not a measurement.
{"formula": "Zn2In2S5", "space_group": "R3m", "property": "the gap in a hybrid whose exact exchange follows the crystal's screening at every distance", "method": {"name": "a range-separated dielectric-dependent hybrid, starting from the crystal as relaxed in r²SCAN+rVV10", "program": "dft", "run_in": "DD-RSH-CAM with spin–orbit coupling", "in_general": "DD-RSH-CAM (Chen et al., 2018, Phys. Rev. Materials 2, 073803) has full exact exchange at short range, and at long range a share 1/ε∞, by r²SCAN. Elements beyond Ni bring spin–orbit coupling, except beside some lanthanides. Zero-point motion is omitted. On 37 semiconductors without O or Cu, at measured cells, its mean error was 0.16 eV, and plain HSE06's 0.22. Many oxides' gaps are 0.5 to 1 eV too wide. The DFT code gives the permittivity, the screening and the levels. Our own scripts fit the range, and find the band edges, taking levels between the k-mesh's points from a like hybrid of shorter range."}, "values": {"band_gap_by_DD-RSH-CAM_in_eV": 1.19, "excess_of_the_least_direct_gap_over_the_band_gap_by_DD-RSH-CAM_in_eV": 0, "electronic_permittivity_by_r²SCAN": 7.21, "inverse_range_of_the_screening_in_Å⁻¹": 1.24}, "structure": {"cell": {"a": 3.864, "c": 45.492}, "sites": [["Zn", "3a", 0, 0, 0], ["Zn", "3a", 0, 0, 0.1691], ["In", "3a", 0, 0, 0.407], ["In", "3a", 0, 0, 0.585], ["S", "3a", 0, 0, 0.0961], ["S", "3a", 0, 0, 0.2233], ["S", "3a", 0, 0, 0.3522], ["S", "3a", 0, 0, 0.4886], ["S", "3a", 0, 0, 0.951]], "relaxed_in": "r²SCAN+rVV10", "starting_structure": "a calculated one from the Materials Project"}, "notes_on_the_results": {"notes": ["The DFT code calculated the crystal as relaxed in r²SCAN+rVV10, with no atom moved, and made its orbitals self-consistent in the dielectric-dependent hybrid DD-RSH-CAM. Here its share of exact exchange falls from 100% at short range to 13.9% at long range, and the rest is PBE's. The share is half way down when two electrons are 0.38 Å apart.", "The share at long range is the inverse of the electronic permittivity, which by perturbation theory in r²SCAN is 7.21, the mean of the principal values 6.93, 6.93 and 7.79.", "The inverse range, μ = 1.24 Å⁻¹, is fitted to the screening, as calculated at 792 wavevectors in the random-phase approximation on r²SCAN's bands.", "Band gap in DD-RSH-CAM, with spin–orbit coupling: 1.19 eV, direct, at Γ. Without the coupling the band gap is 1.22 eV."]}, "run_times": {"this_calculation": ["r²SCAN DFPT permittivity and Born charges with their ground state (9 atoms, 200 k-points, 200-point k-mesh for the density and further k-points of its own for the field's response): 50 s on 16 vCPUs (Intel Xeon).", "RPA@r²SCAN dielectric matrix at one q-point with its ground state (9 atoms, 4 k-points, 818 empty bands, 150 eV screening cutoff): 12 s on 16 vCPUs (AMD EPYC).", "DD-RSH-CAM single point (9 atoms, 100 k-points): 43 s on 16 vCPUs (AMD EPYC).", "DD-RSH-CAM's screened stand-in single point with band energies (9 atoms, 100 k-points, bands at 1 k-point): 1.7 min on 16 vCPUs (AMD EPYC).", "r²SCAN+SOC single point with band energies (9 atoms, 100 k-points, with a search for the band edges over many further k-points): 23 s on 16 vCPUs (AMD EPYC).", "DD-RSH-CAM+SOC single point (9 atoms, 100 k-points): 5.6 min on 16 vCPUs (Intel Xeon).", "DD-RSH-CAM's screened stand-in+SOC single point with band energies (9 atoms, 100 k-points, bands at 1 k-point): 4.1 min on 16 vCPUs (AMD EPYC).", "Together these used 3.6 vCPU-hours."]}}